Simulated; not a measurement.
{"formula": "Cs2KCmCl6", "space_group": "Fm-3m", "property": "refractive index and optical absorption", "method": {"name": "r²SCAN+rVV10 by independent particles, moved to HSE06's gap, without excitons, local fields, phonons or spin–orbit coupling", "program": "dft", "known_error": "We have no test on magnets, and in our tests on 54 other crystals with direct gaps over 1.2 eV, it missed the refractive index measured below the gap by 3% on average."}, "notes": ["In a magnet one shift for all transitions is crude, and those within an ion's own shell, which colour many such crystals, are missing. If p, d or f levels of Cm form a band edge, spin–orbit coupling mixes them, which can brighten a weak or forbidden transition, though not one that parity forbids. r²SCAN+rVV10 misplaces the f levels of Cm, so the transitions from or to them are unreliable.", "Spin–orbit coupling, which is left out, narrows the band gap by an estimated 0.53 eV, and may move the onsets by as much.", "The onsets share the error of HSE06's gap. We have no test on such magnets, and in our tests on four magnetic dioxides of actinides HSE06 missed the measured gap by 0.3 eV on average.", "The remaining notes are on the crystal's structure and ground state.", "Nearly all the compounds of Cm from which the hull is built are copies of like elements' compounds, so a missing competing phase is likelier than usual.", "The gap of a halide in r²SCAN+rVV10 is typically 25 to 35% too narrow, by our tests.", "With spin–orbit coupling a gap in r²SCAN+rVV10 is usually too narrow, so it needn't be nearer the real one than the gap without.", "r²SCAN+rVV10 can choose the wrong magnetic order, or give one to a crystal that really has none."], "caution": "The crystal's structure or ground state is in some doubt; see the notes after the results.", "values": {"refractive_index_at_long_wavelengths": 1.63, "electronic_permittivity": 2.65, "refractive_index_at_589_nm": 1.65, "abbe_number": 47, "onset_of_direct_absorption_at_1_per_μm_eV": 6.26, "onset_above_band_gap_eV": 0.15, "onset_of_direct_absorption_at_10_per_μm_eV": 6.43, "direct_absorption_at_589_nm_per_μm": 0, "efficiency_of_an_ideal_solar_cell_0.5_μm_thick_by_direct_absorption_percent": 0.0}, "structure": {"cell": {"a": 11.2}, "sites": [["Cs", "8c", 0.25, 0.25, 0.25], ["K", "4a", 0, 0, 0], ["Cm", "4b", 0.5, 0.5, 0.5], ["Cl", "24e", 0.2609, 0, 0]], "relaxed_in": "r²SCAN+rVV10", "starting_structure": "a guess, made by putting other elements into another crystal's structure, with its cell estimated from like compounds, by learned potentials and a fit to DFT's volumes"}, "ground_state": {"method": "r²SCAN+rVV10", "program": "dft", "energy_above_hull_meV_per_atom": 25, "magnetic_order": "ferromagnetic", "kind_of_order_is_decided_in_this_method": false}, "notes_on_the_results": {"notes": ["Every transition is moved up by 1.28 eV, which makes the least direct gap 6.11 eV, as in HSE06. That is also its band gap.", "The transition across r²SCAN+rVV10's least direct gap, at Γ, is forbidden or nearly so: its Kane energy 2|p|²/m is under 0.01 eV. The first transition at that point whose mean Kane energy is 1 eV or more lies 0.29 eV higher.", "Up to 13 eV, the mean ε₂, smoothed by 0.1 eV, has peaks of 1.8 at 7.3 eV, 3.1 at 8.6 eV, 3.7 at 9.6 eV and 3.3 at 11.4 eV.", "The remaining notes are on the crystal's structure and ground state.", "The magnetic order is undecided, since the lowest states are too close to rank with confidence. The spins lie 7.9 Å or more apart and hardly couple, so they would be paramagnetic at all but the lowest temperatures.", "The gap depends on the order: in r²SCAN+rVV10 and on the same k-points, another state, with opposed spins and no net moment, has a gap that is 0.06 eV wider."]}, "run_times": {"this_property": ["HSE06 single point with band energies (10 atoms, 16 k-points, bands at 2 k-points, spin-polarised): 61 s on 16 vCPUs (Intel Xeon).", "r²SCAN+rVV10 single point with independent-particle optics, 2 runs (10 atoms, 128 k-points, spin-polarised): 45 s (1 k-point for the optics, 45 empty bands) and 5.5 min (73 empty bands, k·p interpolation between the k-points) on 4 vCPUs (AMD EPYC).", "Together these used 41 vCPU-minutes."]}}